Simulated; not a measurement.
{"title": "The residual resistivity of PtSi (MnP type) with a long-range order of 0.90", "composition, at.%": {"Si": 50.0, "Pt": 50.0}, "the perfect crystal": "PtSi (MnP type), Pnma (62)", "series": ["The residual resistivity of PtSi (MnP type) as it loses its order", "The residual resistivity of silicides with a long-range order of about 0.9"], "method": "The Kubo–Greenwood formula, summed by our own script on the levels and velocities of plane-wave PAW DFT in VASP 6.6.1, in r²SCAN, PBEsol and LDA, all on structures that PBEsol relaxed at 400 eV on 2×2×2 k-points. Each method has one self-consistent run on each cell, on 8 other inequivalent k-points, at 400 eV, with a Gaussian smearing of 0.1 eV and the PBE PAW datasets Si and Pt. The runs have no spin, and no moments were tried. A periodic cell conducts perfectly by itself, so each one's conductivity, as a mean over directions, was summed with an added scattering rate η of 0.1 to 0.5 eV (a Lorentzian's half width), and fitted to 1/(ρ + aη) + cη. The result is the cells' mean ρ, and the extrapolation is our own. The atoms are at rest, so it leaves out phonons, as well as grain boundaries, surfaces, spin–orbit coupling and localisation beyond the cell.", "structures found by": "Three supercells of different shapes each had 100 Si and 100 Pt sites. In each, 5 random atoms of each element swapped places. The long-range order is 1 less the shares of each element's sites that hold the other, so that 0 is random. Each cell was shaken and relaxed on the learned potential PET-MAD, and PBEsol then relaxed its atoms and its cell. The disorder is frozen in, and wasn't annealed. We didn't calculate whether the crystal would hold so much, or would hold it in this form, so a real film may instead have other defects, clusters or a second phase.", "our tests": "We compared about 680 of our results with about 3 defects for each 100 sites, in PBEsol, with the dilute limit by another method and program, which they needn't match exactly. In hosts with ample carriers, about 530 defects with no spin gave a median of 0.99 times that limit, with four fifths between 0.78 and 1.22 times, and all between 0.3 and 2.5. Another 70 weak scatterers, whose limit is under 5 µΩ·cm, gave 0.8 to 2.3 times, and 34 that were run with spin 0.2 to 1.9. In semimetals and other hosts with few carriers, 46 gave 0.1 to 3.3 times. That leaves out the cases that we call unresolved and ten whose guests lay in another place, and no larger amount was compared. The functionals share these errors, so their spread is no bound on them.", "lab check": "This method narrowly passed its lab check on crystals. r²SCAN (or PBEsol, for three with moments) was off by a factor of 1.32 on average, where our limit for passing is 1.35, against the measured residual resistivities of 21 crystals with 2 to 26% of vacancies or solutes. It gave 0.6 to 1.3 times the measured value, but 3.5 times for one nitride whose perfect crystal is unstable. It put in the right order all ten pairs that differ only in amount, and whose measured values differ by over 20%. None had interstitials or exchanged atoms, and none was of NiAl, TiN, Ru, Mo, Rh or Ir.", "doubts": ["Some of these results are doubtful; see the notes after them."], "results": {"r²SCAN": {"the residual resistivity, in µΩ·cm": 120, "the same from each cell alone, µΩ·cm": [129, 110, 119], "the same from η of 0.2 to 0.6 eV, µΩ·cm": 125, "the same for the perfect crystal, which should give zero, µΩ·cm": 2.2, "states at the Fermi level, per eV and atom": 0.24, "the perfect crystal's states there": 0.27, "energy over the perfect crystal, eV per atom": 0.087}, "PBEsol": {"the residual resistivity, in µΩ·cm": 120, "the same from each cell alone, µΩ·cm": [130, 111, 120], "the same from η of 0.2 to 0.6 eV, µΩ·cm": 125, "the same for the perfect crystal, which should give zero, µΩ·cm": 2.8, "states at the Fermi level, per eV and atom": 0.26, "the perfect crystal's states there": 0.29, "energy over the perfect crystal, eV per atom": 0.083}, "LDA": {"the residual resistivity, in µΩ·cm": 121, "the same from each cell alone, µΩ·cm": [130, 111, 121], "the same from η of 0.2 to 0.6 eV, µΩ·cm": 126, "the same for the perfect crystal, which should give zero, µΩ·cm": 2.9, "states at the Fermi level, per eV and atom": 0.26, "the perfect crystal's states there": 0.28, "energy over the perfect crystal, eV per atom": 0.085}}, "the methods' range, as % of their mean": 1, "each element's rough share of the states at the Fermi level within the atoms' spheres, in r²SCAN, %": {"Si": 23, "Pt": 77}, "the relaxed cells, in PBEsol": {"density, g/cm³": 12.4, "the perfect crystal's density, g/cm³": 12.4, "swelling over the perfect crystal with as many sites, % by volume (unsure by 0.5 points or more)": 0.5, "the largest principal strain of any cell against the perfect crystal, at equal volumes, % (unsure by up to 2 points)": 1.9, "rms move of the atoms from their sites, Å": 0.17, "shortest and typical distance from an atom of the first element to the nearest of the second, Å": {"Pt–Pt": [2.62, 2.83], "Pt–Si": [2.3, 2.41], "Si–Si": [2.29, 2.8]}}, "the first cell": {"vectors, Å": [[5.574, 3.613, -12.019], [11.195, 7.125, 6.001], [5.597, -14.297, 0.058]], "atoms, Å": [["Si", 12.15, -9.78, -8.49], ["Si", 9.29, 4.68, -6.51], ["Si", 7.49, -11.67, 0.87], ["Si", 12.17, -6.18, -8.46], ["Si", 10.18, -8.14, 2.58], ["Si", 7.41, -7.9, 0.54], ["Si", 12.16, -2.6, -8.49], ["Si", 10.15, -4.41, 2.55], ["Si", 15.01, -2.79, -6.39], ["Si", 7.48, -4.2, 0.37], ["Si", 6.63, -2.68, -2.51], ["Si", 10.25, -0.93, -3.42], ["Si", 7.41, -0.89, -5.57], ["Si", 12.43, 1.22, -7.81], ["Si", 9.89, -1.09, 1.79], ["Si", 14.9, 0.9, -6.37], ["Si", 7.32, -1.04, 0.49], ["Si", 6.37, 0.94, -2.52], ["Si", 10.2, 2.77, -3.49], ["Si", 9.37, 0.86, -0.52], ["Si", 7.37, 2.74, -5.5], ["Si", 8.32, 0.91, -4.29], ["Si", 11.98, 4.76, -8.75], ["Si", 10.15, 2.65, 2.55], ["Si", 14.79, 4.38, -6.39], ["Si", 7.28, 2.67, 0.45], ["Si", 12.15, -9.82, -2.5], ["Si", 10.07, 6.31, -3.49], ["Si", 9.31, 4.41, -0.47], ["Si", 13.07, -7.78, -5.52], ["Si", 17.57, -6.42, -8.47], ["Si", 10.12, 6.2, 2.5], ["Si", 14.95, 8.0, -6.48], ["Si", 12.97, -8.06, 0.56], ["Si", 12.02, -6.28, -2.52], ["Si", 15.99, -4.42, -3.4], ["Si", 14.98, -6.33, -0.34], ["Si", 13.1, -4.66, -5.58], ["Si", 13.98, -4.54, -1.57], ["Si", 12.13, -6.3, 3.55], ["Si", 15.91, -4.48, 2.62], ["Si", 20.56, -2.7, -6.48], ["Si", 13.0, -4.62, 0.68], ["Si", 12.13, -2.6, -2.43], ["Si", 15.78, -0.94, -3.46], ["Si", 15.04, -2.75, -0.44], ["Si", 13.02, -0.97, -5.35], ["Si", 12.24, -2.79, 3.49], ["Si", 15.83, -0.87, 2.53], ["Si", 15.05, -2.7, 5.51], ["Si", 13.01, -0.97, 0.53], ["Si", 11.39, -0.88, 4.59], ["Si", 12.19, 0.99, -2.61], ["Si", 15.77, 2.66, -3.53], ["Si", 14.96, 0.85, -0.49], ["Si", 12.17, 0.98, 3.41], ["Si", 4.6, -4.43, -3.47], ["Si", 3.81, -6.23, -0.46], ["Si", 12.99, 2.61, 0.44], ["Si", 12.18, 4.46, -2.55], ["Si", 15.75, 6.21, -3.44], ["Si", 14.98, 4.44, -0.52], ["Si", 13.05, 6.25, -5.4], ["Si", 12.19, 4.46, 3.49], ["Si", 4.63, -0.9, -3.58], ["Si", 3.58, -2.56, -0.39], ["Si", 12.94, 6.13, 0.48], ["Si", 17.74, -6.35, -2.35], ["Si", 4.82, 2.71, -9.68], ["Si", 3.78, 0.9, -6.51], ["Si", 18.53, -4.5, -5.48], ["Si", 19.8, -4.47, -1.81], ["Si", 17.83, -6.39, 3.54], ["Si", 4.32, 2.71, -3.47], ["Si", 3.56, 0.56, -0.27], ["Si", 18.64, -4.51, 0.52], ["Si", 8.48, -11.77, -1.36], ["Si", 17.79, -2.6, -2.47], ["Si", 10.16, -7.96, -9.48], ["Si", 9.38, -9.76, -6.5], ["Si", 18.61, -0.9, -5.52], ["Si", 6.69, -9.76, -2.48], ["Si", 10.17, -8.04, -3.51], ["Si", 9.31, -9.78, -0.35], ["Si", 7.38, -7.97, -5.53], ["Si", 17.79, 0.93, -2.54], ["Si", 10.18, -4.41, -9.48], ["Si", 9.38, -6.22, -6.49], ["Si", 18.52, 2.7, -5.54], ["Si", 6.63, -6.22, -2.51], ["Si", 10.21, -4.44, -3.41], ["Si", 9.37, -6.14, -0.49], ["Si", 7.4, -4.43, -5.51], ["Si", 6.58, -2.65, -8.53], ["Si", 10.34, -0.77, -9.41], ["Si", 9.42, -2.7, -6.43], ["Si", 7.36, -0.81, -11.51], ["Si", 6.61, 0.88, -8.54], ["Si", 10.15, 2.72, -9.55], ["Si", 9.46, 0.89, -6.64], ["Pt", 10.31, 6.4, -9.42], ["Pt", 5.65, 0.8, 0.9], ["Pt", 11.06, -8.0, -7.11], ["Pt", 8.45, 4.43, -9.95], ["Pt", 13.72, -8.04, -7.86], ["Pt", 14.78, -6.23, -6.2], ["Pt", 11.27, -9.69, 0.99], ["Pt", 11.17, -4.42, -7.1], ["Pt", 8.31, -9.66, 1.9], ["Pt", 13.9, -4.23, -7.95], ["Pt", 11.12, -6.31, 1.2], ["Pt", 11.25, -0.81, -7.08], ["Pt", 8.33, -6.01, 1.78], ["Pt", 14.02, -1.0, -7.65], ["Pt", 9.21, -2.3, -0.24], ["Pt", 11.22, -2.68, -4.78], ["Pt", 5.55, -0.95, -1.27], ["Pt", 8.4, -2.64, -4.16], ["Pt", 8.27, -0.52, -2.18], ["Pt", 11.45, -2.81, 1.22], ["Pt", 11.0, 3.08, -7.33], ["Pt", 8.06, -2.82, 2.23], ["Pt", 14.64, 2.67, -8.02], ["Pt", 10.96, 0.91, -4.76], ["Pt", 5.54, 2.76, -1.27], ["Pt", 8.39, 2.65, -1.89], ["Pt", 11.19, 0.96, 1.12], ["Pt", 11.26, 6.16, -6.9], ["Pt", 8.37, 0.92, 1.81], ["Pt", 13.98, 6.2, -7.79], ["Pt", 11.13, 4.5, -4.73], ["Pt", 11.15, -8.02, -1.21], ["Pt", 8.3, 4.62, -4.2], ["Pt", 13.94, -8.06, -1.72], ["Pt", 11.12, 4.44, 1.18], ["Pt", 16.78, -4.47, -7.15], ["Pt", 8.33, 4.38, 1.89], ["Pt", 13.92, -8.16, 4.27], ["Pt", 16.92, -6.28, -4.61], ["Pt", 11.32, -4.47, -1.15], ["Pt", 14.06, -5.85, -3.57], ["Pt", 16.77, -6.26, 1.23], ["Pt", 16.8, -0.9, -7.14], ["Pt", 13.96, -6.39, 2.01], ["Pt", 14.09, -4.5, 4.21], ["Pt", 16.81, -2.64, -4.81], ["Pt", 11.28, -0.7, -1.19], ["Pt", 13.96, -2.9, -4.06], ["Pt", 14.03, -1.04, -1.77], ["Pt", 16.83, -2.65, 1.2], ["Pt", 14.14, -2.76, 1.9], ["Pt", 14.09, -0.91, 4.23], ["Pt", 13.06, 2.49, -5.78], ["Pt", 16.81, 0.87, -4.86], ["Pt", 11.16, 2.73, -1.17], ["Pt", 14.09, 0.71, -3.99], ["Pt", 14.01, 2.63, -1.85], ["Pt", 5.57, -6.19, -4.84], ["Pt", 11.19, 2.7, 4.83], ["Pt", 14.0, 0.82, 1.85], ["Pt", 14.0, 2.66, 4.18], ["Pt", 16.76, 4.48, -4.9], ["Pt", 11.14, 6.17, -1.12], ["Pt", 14.06, 4.52, -4.04], ["Pt", 13.95, 6.27, -1.81], ["Pt", 5.59, -2.67, -4.88], ["Pt", 11.04, 6.23, 4.72], ["Pt", 13.96, 4.33, 1.78], ["Pt", 2.81, -0.96, -2.1], ["Pt", 16.7, 7.87, -4.83], ["Pt", 16.89, -4.43, -1.12], ["Pt", 14.0, 8.18, -4.03], ["Pt", 5.53, 0.98, -4.81], ["Pt", 5.9, -11.6, -1.16], ["Pt", 2.74, 0.83, -4.27], ["Pt", 11.14, -9.66, -10.83], ["Pt", 16.79, -0.8, -1.14], ["Pt", 19.57, -2.74, -4.13], ["Pt", 8.35, -8.0, -7.88], ["Pt", 11.14, -9.89, -4.8], ["Pt", 5.67, -8.0, -1.14], ["Pt", 8.38, -9.77, -4.22], ["Pt", 8.41, -8.02, -1.83], ["Pt", 11.14, -6.18, -10.83], ["Pt", 16.81, 2.7, -1.18], ["Pt", 19.57, 0.91, -4.19], ["Pt", 8.39, -4.45, -7.85], ["Pt", 11.21, -6.24, -4.82], ["Pt", 5.59, -4.51, -1.16], ["Pt", 8.39, -6.23, -4.19], ["Pt", 8.35, -4.46, -1.93], ["Pt", 5.57, -6.24, 1.22], ["Pt", 5.59, -0.86, -7.16], ["Pt", 8.35, -2.67, -10.2], ["Pt", 8.45, -1.03, -7.82], ["Pt", 1.85, -1.03, 0.44], ["Pt", 5.51, -2.67, 1.06], ["Pt", 5.56, 2.72, -7.28], ["Pt", 8.49, 0.72, -9.96], ["Pt", 8.32, 2.64, -7.75]]}, "notes_on_the_results": {"doubts": ["Even with no defects, the shaken crystal's atoms ended 0.10 Å (rms) from the sites that another functional gave, so the host is unstable, or its structure depends on the functional. Its own distortion is in these values and in the perfect crystal's.", "In our other runs, in r²SCAN, this crystal distorted throughout a point defect's cell, so part of the value may come from the host's own distortion."]}, "run_times": ["relaxations with the learned potential PET-MAD, and not DFT, 4 runs (200 atoms): 63 to 1,476 s each on 4 vCPUs (AMD EPYC, Intel Xeon).", "PBEsol relaxation, in VASP, 5 runs (200 atoms): 1,197 to 4,256 s each on 32 vCPUs (AMD EPYC, Intel Xeon).", "r²SCAN single point with optical matrix elements, in VASP, 6 runs (200 atoms): 1,294 to 2,646 s each on 32 vCPUs (AMD EPYC, Intel Xeon).", "PBEsol single point with optical matrix elements, in VASP, 6 runs (200 atoms): 803 to 1,923 s each on 32 vCPUs (AMD EPYC, Intel Xeon).", "LDA single point with optical matrix elements, in VASP, 6 runs (200 atoms): 789 to 2,846 s each on 32 vCPUs (AMD EPYC, Intel Xeon)."]}